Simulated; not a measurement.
{"formula": "BaBeSiO4", "space_group": "Cm", "property": "relaxed structure and formation energy", "method": {"name": "r²SCAN", "program": "dft", "known_error": "On oxides and halides in our tests, it missed measured formation enthalpies by 0.07 eV per atom and volumes by 1% on average. Its competing phases and elements may have used any of our builds. Put on one zero, their energies agreed within 0.13 meV per atom in nine of ten, but about one magnetic run in fifty ended in another state."}, "notes": ["The hull is built from a list of measured and predicted phases of these elements, in the same method. Most of those were relaxed by a learned potential and then loosely by DFT, which in a few left the potential's cell as it was.", "A label such as O1 counts that element's sites, in the structure's order.", "The formation energy is relative to bcc Ba, hcp Be, diamond Si and O₂ molecules.", "A real form can lie above another if it is made at high pressure or temperature. DFT can also misrank two forms, as r²SCAN puts rutile above anatase, and hcp Co above bcc.", "The gap in r²SCAN is typically 20 to 30% too narrow, by our tests."], "caution": "Some of these results are doubtful; see the notes after them.", "values": {"formation_energy_eV_per_atom": -3.182, "energy_above_hull_meV_per_atom": 8, "cohesive_energy_eV_per_atom": 6.31, "band_gap_eV": 5.21, "gap_is_direct": false, "least_direct_gap_eV": 5.27, "density_g_per_cm3": 4.14, "volume_Å3_per_atom": 13.66, "magnetic_order": "none", "dimensions_of_bonding": 3, "is_polar": true, "nearest_neighbours_Å": {"Be–O": 1.62, "Si–O": 1.62, "Ba–O": 2.68}, "neighbours": {"Ba": "11 O at 2.68 to 3.26 Å and 4 Be (2 at 3.10, 1 at 3.19 and 1 at 3.20 Å) [1 more O at 3.64 Å]", "Be": "4 O at 1.62 Å [BeO₄ tetrahedron]", "Si": "4 O (1 at 1.62 and 3 at 1.63 Å) [SiO₄ tetrahedron]", "O1": "1 Be at 1.62 Å, 1 Si at 1.62 Å and 3 Ba (1 at 2.68 and 2 at 3.23 Å)", "O2": "1 Be at 1.62 Å, 1 Si at 1.63 Å and 2 Ba at 2.82 Å", "O3": "1 Be at 1.62 Å, 1 Si at 1.63 Å and 3 Ba (1 at 2.79, 1 at 2.91 and 1 at 3.26 Å)"}, "shortest_distances_of_other_pairs_Å": {"Be–Si": 3.08, "Ba–Si": 3.49}, "lowest_mixture_of_other_formulas": [{"formula": "BaBe2Si2O7", "space_group": "Pmn2_1", "share_of_atoms": 0.571, "formation_energy_eV_per_atom": -3.157, "structure_is_from": "the Materials Project"}, {"formula": "Ba2SiO4", "space_group": "Pnma", "share_of_atoms": 0.333, "formation_energy_eV_per_atom": -3.263, "structure_is_from": "the Materials Project"}, {"formula": "BeO", "space_group": "P6_3mc", "share_of_atoms": 0.095, "formation_energy_eV_per_atom": -2.978, "structure_is_from": "the Materials Project"}], "energy_above_that_mixture_meV_per_atom": -7}, "structure": {"cell": {"a": 8.804, "b": 5.241, "c": 5.024, "beta": 124.39}, "sites": [["Ba", "2a", 0, 0, 0], ["Be", "2a", 0.2711, 0, 0.7694], ["Si", "2a", 0.5198, 0, 0.5183], ["O", "2a", 0.3432, 0, 0.1457], ["O", "2a", 0.452, 0, 0.7595], ["O", "4b", 0.1458, 0.2491, 0.5878]], "relaxed_in": "r²SCAN", "before_relaxation": {"source": "a calculated one from the Materials Project", "space_group": "Cm", "cell": {"a": 8.943, "b": 5.281, "c": 5.12, "beta": 124.69}, "sites": [["Ba", "2a", 0, 0, 0], ["Be", "2a", 0.2655, 0, 0.7627], ["Si", "2a", 0.5142, 0, 0.5116], ["O", "2a", 0.342, 0, 0.1376], ["O", "2a", 0.4406, 0, 0.741], ["O", "4b", 0.1404, 0.2489, 0.5866]]}}, "notes_on_the_results": {"notes": ["A learned potential took the relaxation's first steps, and DFT finished it. Its relaxation looked for no distortion of lower symmetry, except any that an order of spins or orbitals brings. A separate calculation of its harmonic phonons, in the same method, gave an imaginary mode. That may mean that the crystal would distort at 0 K. These values are for the structure as given.", "Through its 11 O, Ba shares faces with 3 Be, edges with 8 Ba, 1 Be and 5 Si, and corners with 4 Ba and 1 Si. Through its 4 O, Be shares faces with 3 Ba, an edge with 1 Ba, and corners with 4 Si. Through its 4 O, Si shares edges with 5 Ba, and corners with 1 Ba and 4 Be.", "The crystal lies 8 meV per atom above another structure of this formula, one from our own calculations in space group P6_3. That structure has a formation energy of −3.191 eV per atom and 13.0 Å³ per atom, and is listed with 14 atoms in its primitive cell. On its own mesh of k-points, that structure's gap is 5.4 eV in r²SCAN.", "The relaxed crystal is itself among the listed phases, one from the Materials Project, and the Materials Project or the COD lists a sample in its space group.", "No moments survive from a start with parallel spins.", "The band gap is indirect, from the zone-boundary point k = (0, 0, 0.5) to Γ. The least direct gap lies at Γ. Here k is in the reciprocal axes of the conventional cell."]}, "run_times": {"relaxation_and_ground_state": ["r²SCAN single point, 2 runs (7 atoms): 7 s (105 k-points, spin-polarised) and 9 s (392 k-points) on 4 vCPUs (Intel Xeon 6975P-C).", "r²SCAN relaxation (7 atoms, 105 k-points, 5 steps): 8 s on 4 vCPUs (Intel Xeon 6975P-C).", "r²SCAN single point with band energies, 2 runs (7 atoms, 105 k-points): 6 s (bands at 10 k-points) and 16 s (bands at 151 k-points) on 4 vCPUs.", "Together these used 3.1 vCPU-minutes."]}}